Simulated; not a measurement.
{"formula": "ZrRhGa", "space_group": "Pnma", "property": "electric field gradients and quadrupole couplings", "method": {"name": "r²SCAN", "program": "dft", "known_error": "In our tests on 74 crystals, 83 quadrupole couplings of various elements lay typically 10% from the measured ones, and within 25% four times in five, though small ones can be far off."}, "notes": ["The gradients are for atoms at rest. Vzz is the tensor's principal value of largest size. A coupling is the size of eQVzz/h, for the isotope's tabulated quadrupole moment Q (Stone, IAEA, INDC(NDS)-0833, 2021)."], "caution": "Some of these results are doubtful; see the notes after them.", "structure": {"cell": {"a": 6.59, "b": 4.22, "c": 7.324}, "sites": [["Zr", "4c", 0.003, 0.25, 0.2004], ["Rh", "4c", 0.3389, 0.25, 0.936], ["Ga", "4c", 0.2193, 0.25, 0.6083]], "relaxed_in": "r²SCAN", "starting_structure": "a calculated one from the Alexandria database"}, "values": {"sites": {"Zr": {"Vzz_1e21_V_per_m2": -4.41, "asymmetry": 0.47, "isotope": "91Zr", "quadrupole_coupling_size_MHz": 18.8, "highest_NQR_line_MHz": 5.41}, "Rh": {"Vzz_1e21_V_per_m2": -5.25, "asymmetry": 0.88}, "Ga": {"Vzz_1e21_V_per_m2": 4.83, "asymmetry": 0.27, "Vzz_axis": "at 77° to its shortest bond (to Rh)", "isotope": "69Ga", "quadrupole_coupling_size_MHz": 20.0, "highest_NQR_line_MHz": 10.1}}}, "ground_state": {"method": "r²SCAN", "program": "dft", "energy_above_hull_meV_per_atom": 26, "magnetic_order": "none"}, "notes_on_the_results": {"notes": ["By Löwdin's projections, Ga's p orbital along the axis of Vzz holds 0.82 electrons, and the two across it 0.88 each on average. These counts move charge from anions to cations, so they compare only between sites with like neighbours, and to about 0.03 electron. In our tests an imbalance of under 0.2 electron followed the gradient poorly.", "At Zr and Rh, a coarser mesh of k-points may change the gradient by up to a quarter, or by 0.04 × 10²¹ V/m² where it is small.", "Where the asymmetry is near 1, Vzz's sign and axis say little.", "The remaining notes are on the crystal's structure and ground state.", "The crystal lies 26 meV per atom above another structure of this formula, one from the Materials Project in space group P-62m."]}, "run_times": {"this_property": ["r²SCAN single point with electric field gradients, 2 runs (12 atoms): 12 s (450 k-points) and 20 s (924 k-points) on 16 vCPUs (Intel Xeon).", "r²SCAN single point (12 atoms, 450 k-points): 19 s on 16 vCPUs (Intel Xeon).", "Together these used 14 vCPU-minutes."]}}